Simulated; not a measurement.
{"formula": "CsKCaBr4", "space_group": "I4mm", "property": "refractive index and optical absorption", "method": {"name": "r²SCAN+rVV10 by independent particles, moved to HSE06's gap, without excitons, local fields, phonons or spin–orbit coupling", "program": "dft", "known_error": "In our tests on 54 crystals with direct gaps over 1.2 eV, it missed the refractive index measured below the gap by 3% on average, while Abbe numbers were about a quarter too high, and absorption near the edge was often only half the measured."}, "notes": ["The onsets rest on HSE06's gap, which is too narrow in such halides, and leave out excitons, which lower a real edge and so take back part of that error. In our tests on five, that gap lay from 1.5 eV under the measured edge of absorption to 0.3 above it.", "The remaining notes are on the crystal's structure and ground state.", "The gap of a halide in r²SCAN+rVV10 is typically 25 to 35% too narrow, by our tests."], "caution": "Some of these results are doubtful; see the notes after them.", "structure": {"cell": {"a": 5.584, "c": 17.28}, "sites": [["Cs", "2a", 0, 0, 0], ["K", "2a", 0, 0, 0.2797], ["Ca", "2a", 0, 0, 0.6384], ["Br", "2a", 0, 0, 0.4717], ["Br", "2a", 0, 0, 0.8027], ["Br", "4b", 0, 0.5, 0.1457]], "relaxed_in": "r²SCAN+rVV10", "starting_structure": "a calculated one from the Alexandria database"}, "values": {"refractive_index_at_long_wavelengths": 1.67, "electronic_permittivity": 2.78, "refractive_index_at_589_nm": 1.7, "refractive_index_at_589_nm_by_polarisation": {"across c": 1.69, "along c": 1.7}, "birefringence_at_long_wavelengths": 0.008, "birefringence_at_589_nm": 0.008, "abbe_number": 35, "onset_of_direct_absorption_at_1_per_μm_eV": 5.56, "onset_above_band_gap_eV": 0.18, "onset_of_direct_absorption_at_10_per_μm_eV": 6.29, "direct_absorption_at_589_nm_per_μm": 0, "efficiency_of_an_ideal_solar_cell_0.5_μm_thick_by_direct_absorption_percent": 0.0}, "ground_state": {"method": "r²SCAN+rVV10", "program": "dft", "energy_above_hull_meV_per_atom": 53, "magnetic_order": "none"}, "notes_on_the_results": {"notes": ["Every transition is moved up by 0.60 eV, which makes the least direct gap 5.52 eV, as in HSE06. The band gap in HSE06 is 5.37 eV, and without phonons nothing is absorbed between the two.", "The transition across r²SCAN+rVV10's least direct gap, at Γ, is allowed: its Kane energy 2|p|²/m is 3.60 eV, as a mean over polarisations (5.4 across c and 0.00 along c). That is summed over the 2 transitions within about 0.03 eV of the lowest. Another strong transition lies only 0.05 eV higher, and isn't counted.", "The polarisations' onsets lie close together: their spread, from where one reaches 1 per μm to where all do, is 0.05 eV.", "Up to 13 eV, the mean ε₂, smoothed by 0.1 eV, has peaks of 3.4 at 6.8 eV, 3.6 at 7.7 eV, 3.6 at 8.6 eV and 3.9 at 9.5 eV.", "Spin–orbit coupling, which is left out, narrows the band gap by 0.06 eV, and may move the onsets by as much."]}, "run_times": {"this_property": ["HSE06 single point with band energies (7 atoms, 32 k-points, bands at 3 k-points): 15 s on 16 vCPUs (Intel Xeon).", "r²SCAN+rVV10 single point with independent-particle optics (7 atoms, 75 k-points, 79 bands, k·p interpolation between the k-points): 50 s on 4 vCPUs (Intel Xeon).", "r²SCAN+rVV10 single point with independent-particle optics (7 atoms, 75 k-points, 1 k-point for the optics, 30 empty bands): 36 s on 4 vCPUs (Intel Xeon).", "Together these used 9.7 vCPU-minutes."]}}